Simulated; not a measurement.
{"formula": "Ti2W", "space_group": "P-3m1", "property": "plasma frequency and Fermi velocity", "method": {"name": "r²SCAN", "program": "The DFT code and BoltzTraP2 26.3.1", "known_error": "In our tests on 28 metals, its plasma frequencies missed the measured ones by 13% in the median and were mostly too high, most of all in the magnets Fe and FeSn, at 1.7 and 2.6 times the measured."}, "notes": ["BoltzTraP2 interpolated the bands from 1661 irreducible k-points. The sums over the Fermi surface are at 300 K, without spin–orbit coupling. The plasma frequency is Drude's, unscreened. All electrons are taken to have one mean free path λ, which isn't calculated. Correlations that make electrons heavier are left out.", "These are the figures of the magnetic order that is given, and can change much with that order."], "caution": "The crystal's structure or ground state is in some doubt; see the notes after the results.", "structure": {"cell": {"a": 4.478, "c": 2.823}, "sites": [["Ti", "2d", "1/3", "2/3", 0.2995], ["W", "1a", 0, 0, 0]], "relaxed_in": "r²SCAN", "starting_structure": "a calculated one from the Alexandria database"}, "values": {"plasma_frequency_eV": 4.52, "rms_fermi_velocity_1e5_m_per_s": 3.57, "resistivity_times_mean_free_path_1e-16_ohm_m2": 9.65, "lowest_plasma_frequency_eV": 4.06, "highest_plasma_frequency_eV": 5.32, "resistivity_times_mean_free_path_along_best_axis_1e-16_ohm_m2": 7.98, "resistivity_times_mean_free_path_along_worst_axis_1e-16_ohm_m2": 10.8}, "ground_state": {"method": "r²SCAN", "program": "dft", "energy_above_hull_meV_per_atom": 46, "magnetic_order": "antiferromagnetic"}, "notes_on_the_results": {"notes": ["The plasma frequency is 4.06 eV in the ab plane and 5.32 along c, with a root mean square of 4.52. On their own k-mesh, these sums have 1.00 states per eV and atom at the Fermi level.", "The resistivity times λ is 10.8 × 10⁻¹⁶ Ω m² in the ab plane and 7.98 along c, with a harmonic mean of 9.65.", "The remaining notes are on the crystal's structure and ground state.", "DFT often gives a metal weak moments that the real one lacks, so this one's may not be real."]}, "run_times": {"this_property": ["r²SCAN single point with band energies, 8 runs (6 atoms, 2,304 k-points, spin-polarised): from 14 s (bands at 98 k-points) to 38 s (bands at 606 k-points) on 16 vCPUs, summing to 2.9 min.", "BoltzTraP2, band interpolation and Boltzmann transport, 4 runs (6 atoms, 16 bands): from 7 s (98 irreducible k-points) to 22 s (1,661 irreducible k-points) on 4 vCPUs (AMD EPYC), summing to 46 s.", "Together these used 50 vCPU-minutes."]}}